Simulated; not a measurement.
{"material": "amorphous Ge₂₃As₉Se₆₈", "nominal_atomic_percent": {"As": 9.0, "Ge": 23.0, "Se": 68.0}, "how_its_cells_were_made": "A learned potential (a NEP) cooled 6 melts of about 100 atoms (starting temperature 1200 K) at 0.7 K/ps, under 0.3 GPa, and another, PET-MAD, annealed them. VASP, in r²SCAN+rVV10 without spin, then relaxed each glass's atoms and volume at 0 K. The melts were cooled under a load, which was chosen to bring six trial glasses near their measured densities. So fast a quench leaves more disorder than a real glass has, and the composition may really crystallise or unmix.", "cell": "Number 2 of 6. One cell's values scatter about the glass's.", "atoms_in_the_cell": {"As": 10, "Ge": 23, "Se": 69}, "structure": {"method": "A learned potential's quench, last relaxed in r²SCAN+rVV10 by our DFT code.", "cubic_cell_side_angstrom": 14.542, "positions_angstrom": {"As": [[12.62, 2.04, 4.86], [7.84, 2.18, 2.18], [9.74, 4.72, 0.61], [6.4, 9.39, 1.94], [1.56, 11.84, 2.59], [0.81, 6.76, 10.83], [10.85, 3.14, 13.56], [8.87, 3.31, 7.69], [13.46, 4.12, 2.21], [1.28, 10.26, 5.47]], "Ge": [[3.19, 13.28, 5.08], [6.17, 0.5, 0.0], [1.5, 1.62, 10.18], [4.36, 5.54, 6.44], [1.2, 7.29, 13.23], [7.72, 13.72, 11.57], [9.86, 10.13, 7.05], [13.61, 12.72, 0.11], [8.32, 8.51, 4.43], [0.06, 8.84, 8.08], [4.26, 7.92, 11.96], [4.64, 0.93, 11.46], [7.68, 7.3, 7.75], [1.12, 3.69, 5.28], [4.36, 4.62, 3.65], [12.28, 6.38, 13.16], [3.64, 13.8, 8.5], [9.71, 0.58, 6.06], [13.47, 0.2, 11.93], [10.38, 5.36, 10.13], [4.29, 6.25, 0.5], [9.64, 11.93, 9.86], [0.87, 7.0, 5.45]], "Se": [[13.38, 12.54, 11.01], [6.76, 12.94, 13.62], [3.1, 6.71, 10.24], [2.41, 3.29, 3.31], [4.18, 13.24, 10.75], [0.91, 13.41, 4.37], [12.6, 1.51, 10.11], [13.0, 4.14, 13.41], [5.45, 4.49, 1.58], [14.27, 3.16, 9.84], [13.52, 6.97, 7.23], [10.25, 6.86, 14.25], [7.27, 12.2, 9.83], [2.28, 8.63, 7.1], [3.61, 11.93, 7.01], [10.42, 9.77, 10.51], [13.13, 11.17, 12.92], [9.31, 2.83, 5.38], [7.52, 8.62, 13.06], [9.07, 13.25, 3.18], [11.05, 4.46, 2.59], [11.92, 14.36, 5.5], [7.56, 9.7, 7.59], [2.05, 5.54, 0.09], [1.37, 14.44, 8.55], [7.98, 13.73, 5.22], [1.38, 13.18, 0.57], [11.21, 10.2, 1.45], [7.73, 2.25, 14.27], [9.25, 11.31, 0.69], [8.29, 6.46, 9.9], [9.45, 3.83, 11.69], [10.53, 12.32, 7.71], [14.09, 10.91, 7.06], [10.3, 9.82, 4.76], [9.18, 10.29, 13.07], [12.59, 11.97, 2.14], [2.27, 4.53, 7.22], [13.7, 7.92, 14.25], [9.85, 0.8, 2.52], [11.03, 4.35, 8.1], [5.27, 0.63, 7.44], [0.07, 1.78, 6.17], [6.94, 1.39, 11.11], [4.0, 6.82, 4.48], [5.36, 6.8, 8.18], [5.51, 6.18, 13.04], [13.62, 1.77, 2.65], [10.1, 13.59, 11.51], [12.48, 0.2, 14.08], [5.72, 3.85, 5.44], [6.06, 0.56, 2.36], [0.13, 8.83, 3.97], [5.94, 9.48, 11.42], [1.12, 0.88, 12.4], [0.27, 9.09, 10.41], [11.2, 8.78, 8.46], [9.24, 0.99, 8.34], [3.94, 12.23, 3.05], [3.96, 0.96, 5.52], [2.66, 9.14, 13.2], [8.1, 7.69, 2.21], [13.71, 4.97, 4.52], [6.37, 9.83, 4.36], [3.6, 2.69, 10.26], [4.06, 1.16, 13.74], [4.2, 8.27, 1.72], [12.16, 6.78, 10.82], [8.6, 6.51, 5.74]]}}, "density": {"method": "The volume that VASP's r²SCAN+rVV10 gave after the learned potential's quench.", "known_error": "It was about 4% under the measured density in 32 chalcogenide glasses and films.", "g_per_cm3": 4.25}, "thermal_conductivity": {"method": "Calculated by the harmonic theory of Allen and Feldman, in r²SCAN+rVV10 without spin, by our plane-wave PAW DFT code. That relaxed the cell's atoms again at its volume, to 0.003 eV/Å, and found its force constants by perturbation theory, at 300 eV and Γ. They were interpolated to 4×4×4 wavevectors, with the long-ranged forces of the Born charges. A mode's diffusivity sums its couplings to the others by the heat flux, and we gave that sum's delta function a Gaussian's standard deviation of 0.4 meV, which is four spacings of the lower half of the modes. The modes have Bose–Einstein statistics, and the structure is frozen at every temperature. Anharmonicity, the long free paths of sound waves, any electrons' heat and a film's interfaces are left out.", "known_error": "It usually reads low, and it failed its check on changes. For about 35 chalcogenide glasses and films at room temperature, it gave a median of about 0.75 of the measured value, and 0.6 to 1.15 for eight in ten. Most bulk selenides read about 0.7, as did Ge₂Sb₂Te₅, the best-measured film, while one laboratory's films and two Te-rich glasses mostly read high. It followed the changes among bulk Ge–Ga–Se glasses, but among like tellurides it did worse than assuming none. Other temperatures are unchecked, and many such glasses soften or crystallise below 600 K.", "at_300_k_w_per_m_k": 0.144, "along_x_y_and_z_at_300_k_w_per_m_k": [0.154, 0.101, 0.179], "by_temperature_w_per_m_k": {"100 K": 0.128, "150 K": 0.137, "200 K": 0.141, "250 K": 0.143, "300 K": 0.144, "400 K": 0.146, "500 K": 0.146, "600 K": 0.147}}, "dielectric_response": {"method": "Perturbation theory in r²SCAN+rVV10 by our DFT code, on one shifted k-point, with the ions' part from the harmonic modes at Γ. One soft mode can dominate that part in a cell.", "known_error": "These weren't checked against measurements, and defect levels in a quenched cell's gap can inflate them. In 99 chalcogenide cells the electronic constant was a median 6% above that of a method in VASP, and the static one 9%.", "electronic_dielectric_constant": 6.8, "static_dielectric_constant": 9.03, "mean_born_charges_e": {"As": 1.54, "Ge": 2.4, "Se": -1.02}}, "run_times": ["r²SCAN+rVV10 relaxation, perturbation theory with a field and Allen–Feldman sums in our DFT code (102 atoms): 1,091 s on 16 vCPUs (AMD EPYC)."]}